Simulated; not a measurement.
{"material": "amorphous SiO₂/largely crystalline HfO₂ with an oxide layer of 50% Dy and 50% Sr", "family": "dipole layers between amorphous silica and largely crystalline hafnia", "design": {"dopant": "Dy", "codopant": "Sr", "share": 50}, "added_cations_1e14_per_cm2": {"Dy": 3.63, "Sr": 3.63}, "method": "Learned potentials made this structure. NEP89 quenched the two films, and PET-MAD relaxed them, and then, with every mass set to 25 u, melted the middle of the stack at 5000 K, held it at 3200 K for 4.5 ps, cooled it to 1400 K in 9 ps and then to 100 K, and relaxed it. r²SCAN in our DFT code at 500 eV (PAW, Γ point, dipole correction) then relaxed it for up to 12 steps, towards 0.12 eV/Å. Atoms tagged 0 stayed where the potentials put them, and those tagged 2 moved as one body. The undoped stacks' and crystalline oxides' values were calculated beforehand in our DFT code, with the same PAW files. A threshold shift is the vacuum step of a blank, which is the same stack with a layer of HfO₂, less this stack's. The learned potential is poor for open 4f shells, so it melted Y in place of Dy, and only the DFT relaxation tells the two apart. There Dy is trivalent, with its 4f electrons held in the core, so their levels are left out of the gap.", "check_against_measurements": "This method missed its check: for six elements, differences between mean shifts were 0.32 V off, where 0.25 was allowed and predicting no change gives 0.44. That supports a large change's direction, and not its size. The other quantities are unchecked. Measured with Dy alone, in other stacks: about −0.25 V from a 1 nm cap, of which an unknown share reached the interface (Van Elshocht et al., Journal of Vacuum Science and Technology B 27, 209, 2009). Measured with Sr alone, in other stacks: the most negative of five caps of unknown dose (Kirsch et al., Applied Physics Letters, 2008), whose shifts were 0.25 to 0.6 V in size (Sivasubramani et al., VLSI Symposium 2007).", "limits": "There is no silicon channel, gate metal or fixed charge, and the layer was put at the interface by hand. The potentials have no explicit long-range electrostatics. PET-MAD's energies favour large dipoles more than r²SCAN's do, so it probably exaggerates differences between layers. The slab's free faces can set its gap. The melt's height is fixed by an assumed volume for each oxide, which the added thickness mostly repeats.", "note": "This is one small glass. Its step scatters from glass to glass by 0.6 to 1.2 V, depending on the layer, so only the mean of many is a prediction. A state's shares are as our DFT code divides it among the atoms, and another division would give other shares.", "caution": "Some of these results are doubtful; see the notes after them.", "zero_of_the_shifts": "The blank only adds HfO₂ to HfO₂, which should shift nothing, yet its vacuum step lies 0.26 ± 0.05 V from that of the stack with no layer, for an unknown cause. So the zero of these shifts is unsure by about that much, and those from the blank were mostly more negative than the measured ones.", "threshold_shift_of_all_cells_V": {"mean": -0.905, "standard_error": 0.085, "cells": 127, "mean_from_the_stack_with_no_layer": -0.65}, "r2SCAN": {"vacuum_step_hafnia_less_silica_eV": 0.525, "slab_gap_eV": 3.642, "highest_filled_state_shares": {"O": 0.95, "Si": 0.0, "Hf": 0.05, "Dy": 0.0, "Sr": 0.0}, "lowest_empty_state_shares": {"O": 0.71, "Si": 0.25, "Hf": 0.0, "Dy": 0.01, "Sr": 0.03}, "threshold_shift_V": -1.947, "largest_force_left_eV_per_angstrom": 0.069, "dopants": {"Dy": {"effective_coordination_number": 5.0, "oxygen_bond_angstrom": 2.258, "share_of_its_oxygens_on_Si": 0.47, "share_of_its_oxygens_on_Hf": 0.47}, "Sr": {"effective_coordination_number": 4.99, "oxygen_bond_angstrom": 2.517, "share_of_its_oxygens_on_Si": 0.61, "share_of_its_oxygens_on_Hf": 0.33}}, "Si_O_Si_bridges": 43, "oxygens_on_one_Si": 10, "O_O_bonds": 0}, "structure_from_the_learned_potentials": {"cell_angstrom": [10.5, 10.5, 29.0], "elements": "O O Si O O O O O O Si Si O Si Si Si O O O Si O O O Si O O O Si Si O O Si O O O Si O Si O O Si O O O O O Si O Si O Si Si O O Si Si Si O O O O O Si O O O O Si Si O O O O Hf Hf O Hf O O Hf O Hf O O Hf Hf O Hf O Hf O O O O O O Hf O O O O O Hf O Hf O O Hf Hf O O Hf O O O O O O O O O Hf O O O O Hf O O Hf Hf Hf O O Hf O Hf Hf O O O O O Hf O O O O O Dy O Dy Sr Dy O O Dy Sr O O Sr O Sr", "tags": "100001000111110101000100000111101001000111011101100111001001000100101010111212121111222121222211111122111121212122212122121122121111222222221122111111111111111111", "positions_angstrom": [[5.279, 4.466, 10.086], [2.27, 1.735, 8.344], [4.449, 5.534, 6.146], [8.019, 7.15, 5.154], [8.524, 3.012, 6.378], [10.445, 4.954, 10.467], [5.318, 6.712, 5.406], [0.569, 9.319, 8.594], [6.514, 10.289, 7.644], [1.974, 2.346, 9.804], [3.048, 10.1, 10.393], [6.078, 8.375, 9.782], [0.394, 3.258, 14.888], [3.007, 1.75, 14.896], [6.81, 8.898, 8.462], [1.5, 2.205, 14.218], [5.598, 1.404, 5.781], [8.358, 9.027, 9.107], [6.651, 0.181, 6.046], [6.735, 7.722, 7.352], [9.37, 0.597, 7.798], [2.905, 0.16, 14.83], [8.494, 4.187, 7.491], [1.124, 5.967, 8.269], [9.398, 8.479, 6.845], [2.342, 7.92, 7.123], [1.857, 1.486, 6.756], [9.802, 3.463, 10.173], [8.982, 1.14, 13.067], [1.893, 9.228, 11.165], [8.513, 2.639, 12.906], [7.057, 4.287, 8.191], [6.773, 5.62, 12.076], [2.818, 5.676, 6.052], [5.484, 4.293, 8.536], [4.619, 6.798, 11.259], [4.62, 2.615, 6.279], [8.17, 0.663, 5.609], [8.886, 5.684, 7.075], [5.325, 8.289, 11.251], [2.747, 1.198, 10.711], [6.329, 8.35, 12.493], [1.88, 10.378, 6.524], [4.376, 9.601, 11.148], [0.427, 2.284, 10.324], [1.385, 5.377, 9.775], [4.791, 5.529, 7.742], [1.621, 7.696, 11.83], [4.333, 2.33, 14.101], [1.972, 9.331, 7.758], [1.638, 6.504, 6.803], [9.578, 3.572, 13.858], [10.185, 2.698, 16.245], [5.334, 5.313, 11.457], [9.27, 1.555, 6.474], [6.573, 7.714, 5.732], [0.04, 7.773, 12.174], [0.367, 1.914, 6.197], [4.869, 4.063, 5.547], [6.944, 2.988, 13.401], [4.868, 2.918, 7.88], [9.285, 6.987, 6.192], [3.149, 9.836, 8.75], [8.674, 3.194, 11.302], [9.59, 3.572, 8.519], [6.321, 9.27, 5.259], [5.397, 3.518, 13.738], [9.541, 9.507, 8.101], [2.285, 3.975, 9.794], [3.066, 2.214, 5.959], [1.955, 6.589, 10.653], [0.346, 6.641, 5.801], [4.873, 4.359, 19.716], [8.259, 4.39, 19.743], [10.118, 8.521, 19.919], [3.135, 0.755, 22.309], [6.64, 8.519, 19.823], [8.385, 9.847, 21.83], [4.854, 9.568, 19.705], [6.634, 7.442, 23.843], [9.912, 1.948, 18.253], [10.186, 0.548, 19.926], [10.219, 5.724, 20.062], [6.569, 1.758, 18.623], [10.135, 6.003, 22.32], [3.131, 4.628, 23.794], [8.388, 3.338, 23.416], [3.049, 2.471, 16.346], [4.886, 8.59, 23.414], [6.534, 5.77, 20.139], [1.386, 7.119, 22.028], [4.884, 1.873, 22.023], [4.885, 7.121, 22.025], [3.133, 9.879, 23.777], [8.239, 5.718, 18.262], [8.413, 9.643, 19.662], [9.996, 6.64, 16.457], [1.2, 4.669, 15.034], [8.293, 0.5, 18.066], [8.404, 8.253, 18.114], [10.133, 7.441, 23.843], [3.135, 6.002, 22.32], [3.092, 8.467, 19.994], [1.405, 4.193, 19.711], [6.608, 3.193, 20.08], [1.921, 0.042, 17.887], [6.634, 6.005, 22.317], [3.212, 1.718, 18.409], [10.139, 2.188, 23.837], [9.955, 3.257, 19.795], [8.385, 8.592, 23.415], [3.018, 7.003, 16.335], [8.39, 4.597, 21.837], [1.389, 1.872, 22.018], [1.38, 9.844, 21.83], [8.126, 3.057, 18.028], [6.637, 9.884, 23.786], [1.88, 5.245, 18.063], [4.89, 9.845, 21.831], [10.14, 4.631, 23.794], [1.4, 9.601, 19.654], [3.135, 2.185, 23.843], [3.168, 5.728, 20.218], [4.774, 8.187, 18.168], [4.881, 4.595, 21.838], [4.884, 3.338, 23.418], [6.676, 0.512, 20.202], [6.636, 4.631, 23.788], [3.137, 6.964, 18.542], [6.518, 7.061, 18.298], [10.021, 6.996, 18.425], [3.196, 3.183, 19.928], [8.384, 7.122, 22.026], [10.137, 0.753, 22.31], [6.635, 2.191, 23.839], [1.385, 8.588, 23.415], [6.635, 0.756, 22.312], [3.138, 7.439, 23.846], [10.134, 9.882, 23.785], [8.386, 1.872, 22.024], [8.494, 6.833, 14.036], [3.128, 0.506, 20.159], [1.388, 3.337, 23.416], [1.385, 4.593, 21.835], [4.963, 0.442, 18.207], [4.79, 5.625, 18.091], [1.347, 8.019, 18.177], [5.488, 4.649, 14.919], [6.361, 6.717, 14.119], [4.97, 2.954, 18.148], [0.312, 6.8, 14.39], [0.613, 0.027, 13.159], [3.215, 4.868, 16.24], [4.622, 4.293, 12.506], [0.366, 8.951, 15.046], [2.188, 9.077, 16.177], [8.304, 4.773, 16.068], [1.337, 2.552, 18.444], [2.283, 7.404, 13.248], [8.419, 7.23, 11.458], [6.71, 7.101, 16.255], [8.538, 8.764, 15.819]]}, "structure_after_r2SCAN": {"cell_angstrom": [10.5, 10.5, 29.0], "elements": "O O Si O O O O O O Si Si O Si Si Si O O O Si O O O Si O O O Si Si O O Si O O O Si O Si O O Si O O O O O Si O Si O Si Si O O Si Si Si O O O O O Si O O O O Si Si O O O O Hf Hf O Hf O O Hf O Hf O O Hf Hf O Hf O Hf O O O O O O Hf O O O O O Hf O Hf O O Hf Hf O O Hf O O O O O O O O O Hf O O O O Hf O O Hf Hf Hf O O Hf O Hf Hf O O O O O Hf O O O O O Dy O Dy Sr Dy O O Dy Sr O O Sr O Sr", "tags": "100001000111110101000100000111101001000111011101100111001001000100101010111212121111222121222211111122111121212122212122121122121111222222221122111111111111111111", "positions_angstrom": [[5.226, 4.52, 10.068], [2.27, 1.735, 8.344], [4.449, 5.534, 6.146], [8.019, 7.15, 5.154], [8.524, 3.012, 6.378], [10.498, 4.972, 10.456], [5.318, 6.712, 5.406], [0.569, 9.319, 8.594], [6.514, 10.289, 7.644], [2.008, 2.4, 9.789], [3.094, 10.188, 10.363], [6.023, 8.42, 9.73], [0.417, 3.555, 14.607], [2.987, 2.074, 14.628], [6.81, 8.898, 8.462], [1.54, 2.563, 13.869], [5.598, 1.404, 5.781], [8.357, 9.027, 9.101], [6.651, 0.181, 6.046], [6.735, 7.722, 7.352], [9.37, 0.597, 7.798], [2.854, 0.489, 14.513], [8.494, 4.187, 7.491], [1.124, 5.967, 8.269], [9.398, 8.479, 6.845], [2.342, 7.92, 7.123], [1.857, 1.486, 6.756], [9.831, 3.498, 10.153], [8.977, 1.279, 13.04], [1.92, 9.325, 11.068], [8.521, 2.774, 12.803], [7.057, 4.287, 8.191], [6.84, 5.752, 11.867], [2.818, 5.676, 6.052], [5.484, 4.293, 8.536], [4.631, 6.942, 11.251], [4.62, 2.615, 6.279], [8.17, 0.663, 5.609], [8.886, 5.684, 7.075], [5.348, 8.418, 11.222], [2.813, 1.285, 10.689], [6.407, 8.538, 12.396], [1.88, 10.378, 6.524], [4.425, 9.742, 11.127], [0.468, 2.324, 10.325], [1.428, 5.412, 9.777], [4.791, 5.529, 7.742], [1.693, 7.795, 11.733], [4.418, 2.545, 13.972], [1.972, 9.331, 7.758], [1.638, 6.504, 6.803], [9.604, 3.802, 13.575], [10.196, 2.975, 15.938], [5.362, 5.463, 11.378], [9.27, 1.555, 6.474], [6.573, 7.714, 5.732], [0.114, 7.841, 12.034], [0.367, 1.914, 6.197], [4.869, 4.063, 5.547], [6.973, 3.142, 13.278], [4.868, 2.918, 7.88], [9.285, 6.987, 6.192], [3.149, 9.836, 8.75], [8.632, 3.21, 11.17], [9.59, 3.572, 8.519], [6.321, 9.27, 5.259], [5.481, 3.735, 13.668], [9.541, 9.507, 8.101], [2.329, 4.014, 9.754], [3.066, 2.214, 5.959], [2.028, 6.646, 10.586], [0.346, 6.641, 5.801], [4.788, 4.836, 19.394], [8.173, 4.858, 19.418], [10.018, 9.012, 19.612], [3.057, 1.266, 21.966], [6.547, 9.007, 19.484], [8.307, 10.358, 21.487], [4.759, 10.051, 19.373], [6.556, 7.953, 23.5], [9.841, 2.385, 17.966], [10.102, 1.027, 19.596], [10.153, 6.201, 19.738], [6.479, 2.245, 18.264], [10.056, 6.514, 21.977], [3.053, 5.14, 23.451], [8.31, 3.849, 23.073], [2.938, 2.834, 16.047], [4.808, 9.101, 23.071], [6.442, 6.259, 19.794], [1.308, 7.63, 21.685], [4.805, 2.384, 21.68], [4.807, 7.632, 21.682], [3.055, 10.39, 23.434], [8.151, 6.2, 17.95], [8.314, 10.137, 19.328], [9.963, 7.031, 16.227], [1.169, 4.98, 14.796], [8.198, 0.974, 17.728], [8.318, 8.745, 17.775], [10.055, 7.952, 23.5], [3.057, 6.513, 21.977], [3.013, 8.933, 19.682], [1.328, 4.638, 19.411], [6.518, 3.672, 19.722], [1.849, 0.481, 17.572], [6.556, 6.516, 21.974], [3.125, 2.179, 18.115], [10.061, 2.699, 23.494], [9.868, 3.737, 19.473], [8.307, 9.104, 23.072], [2.886, 7.37, 16.032], [8.312, 5.108, 21.494], [1.311, 2.384, 21.675], [1.302, 10.356, 21.487], [8.068, 3.526, 17.691], [6.559, 10.396, 23.443], [1.854, 5.639, 17.758], [4.812, 10.357, 21.488], [10.062, 5.142, 23.451], [1.319, 10.056, 19.346], [3.057, 2.696, 23.5], [3.097, 6.2, 19.888], [4.663, 8.665, 17.83], [4.802, 5.106, 21.494], [4.806, 3.849, 23.075], [6.59, 1.009, 19.847], [6.557, 5.143, 23.445], [3.051, 7.418, 18.239], [6.439, 7.55, 17.992], [9.91, 7.484, 18.158], [3.129, 3.645, 19.631], [8.305, 7.633, 21.683], [10.059, 1.265, 21.967], [6.557, 2.702, 23.496], [1.307, 9.1, 23.071], [6.557, 1.267, 21.968], [3.059, 7.95, 23.503], [10.056, 10.394, 23.442], [8.308, 2.384, 21.68], [8.514, 7.038, 13.854], [3.052, 0.97, 19.823], [1.31, 3.848, 23.073], [1.307, 5.104, 21.492], [4.882, 0.919, 17.865], [4.709, 6.098, 17.756], [1.262, 8.457, 17.891], [5.669, 4.87, 14.822], [6.381, 6.934, 13.972], [4.852, 3.452, 17.793], [0.391, 7.102, 14.274], [0.687, 0.306, 12.943], [3.205, 5.227, 16.06], [4.648, 4.55, 12.502], [0.383, 9.292, 14.783], [2.176, 9.47, 15.939], [8.382, 5.138, 15.811], [1.26, 2.995, 18.166], [2.393, 7.585, 13.133], [8.484, 7.347, 11.394], [6.641, 7.597, 15.959], [8.509, 9.219, 15.454]]}, "notes_on_the_results": {"known_limit": "Where our DFT code holds a lanthanide's 4f shell in the core, it uses pslibrary's PAW files with an added f projector. That projector was set by agreement with VASP, so a repeat in VASP isn't wholly independent. "}, "run_times": ["melt and quench of 2 cells with the learned potential PET-MAD, 64 runs (162 atoms): 2,756 to 5,917 s each on 4 vCPUs (AMD EPYC, Intel Xeon).", "r²SCAN relaxation in our DFT code, 128 runs (162 atoms): 117 to 657 s each on 16 vCPUs (AMD EPYC, Intel Xeon).", "HSE06 single point in our DFT code, 3 runs (162 atoms): 577 to 1,061 s each on 16 vCPUs (AMD EPYC, Intel Xeon)."]}